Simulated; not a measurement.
{"formula": "CaMgAgZn", "space_group": "F-43m", "property": "plasma frequency and Fermi velocity", "method": {"name": "r²SCAN", "program": "The DFT code and BoltzTraP2 26.3.1", "known_error": "In our tests on 28 metals, its plasma frequencies missed the measured ones by 13% in the median and were mostly too high, most of all in the magnets Fe and FeSn, at 1.7 and 2.6 times the measured."}, "notes": ["BoltzTraP2 interpolated the bands from 84 irreducible k-points. The sums over the Fermi surface are at 300 K, without spin–orbit coupling. The plasma frequency is Drude's, unscreened. All electrons are taken to have one mean free path λ, which isn't calculated. Correlations that make electrons heavier are left out."], "structure": {"cell": {"a": 6.975}, "sites": [["Ca", "4a", 0, 0, 0], ["Mg", "4b", 0.5, 0.5, 0.5], ["Ag", "4c", 0.25, 0.25, 0.25], ["Zn", "4d", 0.75, 0.75, 0.75]], "relaxed_in": "r²SCAN", "starting_structure": "a calculated one from the Alexandria database"}, "values": {"plasma_frequency_eV": 6.45, "rms_fermi_velocity_1e5_m_per_s": 8.24, "resistivity_times_mean_free_path_1e-16_ohm_m2": 10.2}, "ground_state": {"method": "r²SCAN", "program": "dft", "energy_above_hull_meV_per_atom": 78, "magnetic_order": "none"}, "notes_on_the_results": {"notes": ["On their own k-mesh, these sums have 0.50 states per eV and atom at the Fermi level."]}, "run_times": {"this_property": ["r²SCAN single point with band energies, 3 runs (4 atoms, 8×8×8 k-mesh): from 7 s (bands at 45 k-points) to 16 s (bands at 320 k-points) on 4 vCPUs (AMD EPYC), summing to 31 s.", "BoltzTraP2, band interpolation and Boltzmann transport, 2 runs (4 atoms, 4 bands): 9 s (84 irreducible k-points) and 11 s (45 irreducible k-points) on 4 vCPUs (AMD EPYC).", "Together these used 3.4 vCPU-minutes."]}}